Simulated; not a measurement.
{"formula": "Ag4SeS", "space_group": "I4_1md", "property": "spontaneous polarisation and its reversal", "method": {"name": "r²SCAN+rVV10, with a search for a non-polar structure from which the Berry phase could be followed, at 0 K", "program": "The DFT code, with our own scripts for that search", "known_error": "The error of these figures isn't known, since our tests against measurement counted no such run."}, "notes": ["Of four far references that were found, DFT was given only the one that a learned potential, PET-OMat, chose after relaxing each itself. No value here is the potential's.", "References were sought only in the crystal's primitive cell. An antipolar order that needs a larger cell wasn't tried, and could lie far lower, even below the crystal.", "The search can miss a real ferroelectric, as in our tests it did NaNO₂, which reverses by turning its groups.", "The remaining notes are on the crystal's structure and ground state.", "r²SCAN+rVV10 puts Cu's and Ag's filled d levels too high, so such a compound's gap is typically 0.6 to 1.1 eV too narrow, and can close."], "caution": "Some of these results are doubtful; see the notes after them.", "structure": {"cell": {"a": 5.972, "c": 15.477}, "sites": [["Ag", "8b", 0, 0.2519, 0], ["Ag", "8b", 0, 0.2479, 0.4261], ["Se", "4a", 0, 0, 0.8753], ["S", "4a", 0, 0, 0.3009]], "relaxed_in": "r²SCAN+rVV10", "starting_structure": "a calculated one from the Alexandria database"}, "values": {"spontaneous_polarisation_μC_per_cm2": null, "switching_barrier_upper_bound_meV_per_atom": null, "polar_well_depth_upper_bound_meV_per_atom": null, "ideal_switching_field_upper_bound_MV_per_cm": null}, "ground_state": {"method": "r²SCAN+rVV10", "program": "dft", "energy_above_hull_meV_per_atom": 125, "magnetic_order": "none"}, "notes_on_the_results": {"notes": ["This run failed a check, so its figures are only in these notes, as calculated, and aren't given as values. The non-polar structure that was found is so distant that, without a firm path to it, it says little of the polar well.", "No polarisation or barrier is given. The reference is a non-polar structure halfway to the reversed crystal, but it has no gap, or one under 0.15 eV, in r²SCAN+rVV10 (whose gaps are usually too narrow). Each atom is taken straight to a nearby place of its kind in the reversed copy, so routes on which a group turns far, and most on which layers slide, aren't tried.", "Relaxed with its symmetry held, the reference has space group C2/m, and came out 87.8 meV per atom below the crystal.", "With its own axes and origin, it has a = 14.118 Å, b = 5.807 Å, c = 5.835 Å and beta = 110.32°, with Ag at 4i (0.0818, 0, 0.3638), Ag at 4i (0.4083, 0, 0.123), Ag at 8j (0.2497, 0.2496, 0.7502), Se at 4i (0.3929, 0, 0.6204) and S at 4i (0.1132, 0, 0.8815).", "The search found only far references, which take a large shear, or a shift of over 1.2 Å for some atom or 0.56 Å as a root mean square. A real crystal may well not switch by so long a route.", "The reference lies below the crystal, so the crystal is at best metastable.", "The remaining notes are on the crystal's structure and ground state.", "The crystal's relaxation moved far from the starting structure.", "Another structure of this formula, one from OQMD in space group P2, lies 88 meV per atom below the crystal."]}, "run_times": {"this_property": ["The learned potential PET-OMat, screening of polarisation-switching paths (12 atoms, 4 paths): 31 s on 4 vCPUs (AMD EPYC).", "r²SCAN+rVV10 relaxation, 2 runs (12 atoms): 22 s (64 k-points, 13 steps) and 26 s (200 k-points, 4 steps) on 16 vCPUs (Intel Xeon).", "r²SCAN+rVV10 single point (12 atoms, 432 k-points): 60 s on 16 vCPUs (Intel Xeon).", "Together these used 31 vCPU-minutes."]}}